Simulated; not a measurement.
{"formula": "C12H8MnN4S2", "space_group": "C2/c", "property": "relaxed structure and formation energy", "method": {"name": "r²SCAN+rVV10", "program": "dft", "known_error": "On molecular and organic crystals with hydrogen in our tests, none with a Hubbard U, it put 14 formation energies 0.1 eV per atom below their measured enthalpies, and made volumes 5% too small, on average. Its competing phases and elements may have used one too. Put on one zero, their energies agreed within 0.13 meV per atom in nine of ten, but about one magnetic run in fifty ended in another state."}, "notes": ["The hull is built from a list of measured and predicted phases of these elements, in the same method. Most of those were relaxed by a learned potential and then loosely by DFT, which in a few left the potential's cell as it was.", "In our tests the cohesive energies of 22 transition metals missed by 0.4 eV per atom on average, and a compound carries its elements' errors in proportion.", "The formation energy leaves out zero-point energy, which matters with so much hydrogen.", "An organic compound can lie far above the hull and still keep, since its bonds change only over high barriers.", "The groups are judged by their atoms' distances, and leave out bonds to metals.", "A label such as C1 counts that element's sites, in the structure's order.", "Our list of phases has no other structure of this formula, so none was compared.", "Without a U, the gap in r²SCAN+rVV10 of a compound with moments on an open d shell can be several times too narrow.", "r²SCAN+rVV10 can choose the wrong magnetic order, or give one to a crystal that really has none."], "structure": {"cell": {"a": 7.519, "b": 15.917, "c": 10.505, "beta": 91.04}, "sites": [["Mn", "4e", 0, 0.0904, 0.25], ["C", "8f", 0.0844, 0.2316, 0.889], ["C", "8f", 0.0877, 0.2792, 0.2198], ["C", "8f", 0.1592, 0.1531, 0.8697], ["C", "8f", 0.1749, 0.3527, 0.1849], ["C", "8f", 0.1801, 0.3019, 0.8536], ["C", "8f", 0.2001, 0.0302, 0.551], ["N", "8f", 0.1492, 0.0143, 0.1321], ["N", "8f", 0.1602, 0.2031, 0.1995], ["H", "8f", 0.0454, 0.2384, 0.569], ["H", "8f", 0.0895, 0.0966, 0.8963], ["H", "8f", 0.1155, 0.4138, 0.1993], ["H", "8f", 0.1289, 0.3648, 0.868], ["S", "8f", 0.2345, 0.4072, 0.5607]], "relaxed_in": "r²SCAN+rVV10", "before_relaxation": {"source": "a measured one from the Crystallography Open Database", "space_group": "C2/c", "cell": {"a": 7.616, "b": 16.201, "c": 10.678, "beta": 90.13}, "sites": [["Mn", "4e", 0, 0.0892, 0.25], ["C", "8f", 0.0867, 0.2346, 0.8885], ["C", "8f", 0.0878, 0.2752, 0.2199], ["C", "8f", 0.16, 0.158, 0.8662], ["C", "8f", 0.177, 0.3475, 0.1882], ["C", "8f", 0.1829, 0.3042, 0.8559], ["C", "8f", 0.1959, 0.031, 0.5481], ["N", "8f", 0.1457, 0.0104, 0.1286], ["N", "8f", 0.1585, 0.2004, 0.1966], ["H", "8f", 0.024, 0.2395, 0.5756], ["H", "8f", 0.0992, 0.1103, 0.8878], ["H", "8f", 0.1267, 0.3988, 0.2037], ["H", "8f", 0.135, 0.356, 0.8713], ["S", "8f", 0.2357, 0.4089, 0.5654]]}}, "values": {"formation_energy_eV_per_atom": -0.028, "energy_above_hull_meV_per_atom": 216, "cohesive_energy_eV_per_atom": 5.21, "band_gap_eV": 1.53, "gap_is_direct": true, "least_direct_gap_eV": 1.53, "density_g_per_cm3": 1.73, "volume_Å3_per_atom": 11.64, "magnetic_order": "antiferromagnetic", "kind_of_order_is_decided_in_this_method": true, "net_moment_μB_per_formula_unit": 0.0, "covalent_groups_of_non_metals_per_formula_unit": {"C10H8N2": 1, "CNS": 2}, "dimensions_of_bonding": 1, "is_polar": false, "nearest_neighbours_Å": {"C–H": 1.08, "C–N": 1.18, "C–S": 1.62, "Mn–N": 2.08}, "neighbours": {"Mn": "4 N (2 at 2.08 and 2 at 2.23 Å) and 2 S at 2.79 Å [MnN₄S₂ octahedron, angles 73 to 109°]", "C1, C3 and C4": "1 H at 1.08 Å and 2 C at 1.38 to 1.39 Å (C–C–C 118 to 119°)", "C2": "1 N at 1.35 Å and 2 C at 1.39 and 1.47 Å", "C5": "1 H at 1.08 Å, 1 N at 1.34 Å and 1 C at 1.38 Å (N–C–C 123°)", "C6": "1 N at 1.18 Å and 1 S at 1.62 Å (N–C–S 179°)", "N1": "1 C at 1.18 Å and 1 Mn at 2.08 Å (C–N–Mn 166°)", "N2": "2 C at 1.34 and 1.35 Å (119° apart) and 1 Mn at 2.23 Å", "H1, H2, H3 and H4": "1 C at 1.08 Å", "S": "1 C at 1.62 Å and 1 Mn at 2.79 Å (C–S–Mn 107°)"}, "shortest_distances_of_other_pairs_Å": {"Mn–C": 3.09}, "lowest_mixture_of_other_formulas": [{"formula": "C", "share_of_atoms": 0.395}, {"formula": "(NH4)2S", "space_group": "Fm-3m", "share_of_atoms": 0.272, "formation_energy_eV_per_atom": -0.377, "structure_is_from": "OQMD"}, {"formula": "C3H6N6", "space_group": "P2_1/c", "share_of_atoms": 0.247, "formation_energy_eV_per_atom": -0.23}, {"formula": "MnS", "space_group": "F-43m", "share_of_atoms": 0.049, "formation_energy_eV_per_atom": -1.103, "structure_is_from": "the Materials Project"}, {"formula": "MnS2", "space_group": "P-3m1", "share_of_atoms": 0.037, "formation_energy_eV_per_atom": -0.8, "structure_is_by_analogy": true}], "energy_above_that_mixture_meV_per_atom": 216}, "measured": ["Measured at 180 K: a = 7.616 Å, b = 16.201 Å, c = 10.678 Å and β = 90.13° (Suckert et al., Acta Crystallographica E, 2014; COD 2240227). The relaxed volume is 4.6% smaller. In the measured cell, the relaxed fractional coordinates put every atom but H within 0.10 Å of its measured place, and every H within 0.27 Å. A measured place of H is often rough, above all where it was found with X-rays, which hardly see H and put it too near the atom that it is bonded to."], "notes_on_the_results": {"notes": ["DFT reaches this structure both by itself and after a learned potential has taken the relaxation's first steps. No distortion of lower symmetry was looked for, except any that an order of spins or orbitals brings, so the crystal may be unstable against one.", "The strongest bonds, judged by their lengths, form chains, and the shortest contact between those is C–H at 2.49 Å. Between atoms other than H it is C–C at 3.16 Å.", "The formation energy is relative to antiferromagnetic δ-Mn (lower in r²SCAN+rVV10 than its usual form), graphite, N₂ molecules, H₂ molecules and orthorhombic S₈.", "The MnS in the mixture lies 13 meV per atom below its usual form, which is in space group Fm-3m (COD 9008675).", "The band gap is direct, at the zone-boundary point k = (0.5, 0.5, −0.5). The valence bands are as high at the zone-boundary point k = (0, 0, 0.5), to within 0.01 eV. Here k is in the reciprocal axes of the conventional cell."]}, "run_times": {"relaxation_and_ground_state": ["The learned potential PET-OMat, first guess at the structure, which DFT may not use (54 atoms): 26 s on 4 vCPUs (AMD EPYC).", "r²SCAN+rVV10 single point, 14 runs (spin-polarised): from 8 s (54 atoms, 12 k-points, light settings) to 36 s (108 atoms, 6 k-points, light settings) on 16 vCPUs, summing to 3.8 min.", "r²SCAN+rVV10 relaxation, 6 runs (54 atoms, spin-polarised): from 16 s (18 k-points, 2 steps) to 3.2 min (60 k-points, 16 steps) on 16 vCPUs (AMD EPYC), summing to 6.4 min.", "r²SCAN+rVV10 single point with band energies, 2 runs (54 atoms, 60 k-points, spin-polarised): 76 s (bands at 32 k-points) and 91 s (bands at 47 k-points) on 16 vCPUs (AMD EPYC).", "Together these used 3.5 vCPU-hours."]}}